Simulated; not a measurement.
{"material": "amorphous SiO₂/largely crystalline HfO₂ with an oxide layer of 50% Ca and 50% Dy", "family": "dipole layers between amorphous silica and largely crystalline hafnia", "design": {"dopant": "Ca", "codopant": "Dy", "share": 50}, "added_cations_1e14_per_cm2": {"Ca": 3.63, "Dy": 3.63}, "method": "Learned potentials made this structure. NEP89 quenched the two films, and PET-MAD relaxed them, and then, with every mass set to 25 u, melted the middle of the stack at 5000 K, held it at 3200 K for 4.5 ps, cooled it to 1400 K in 9 ps and then to 100 K, and relaxed it. r²SCAN in our DFT code at 500 eV (PAW, Γ point, dipole correction) then relaxed it for up to 12 steps, towards 0.12 eV/Å. Atoms tagged 0 stayed where the potentials put them, and those tagged 2 moved as one body. The undoped stacks' and crystalline oxides' values were calculated beforehand in our DFT code, with the same PAW files. A threshold shift is the vacuum step of a blank, which is the same stack with a layer of HfO₂, less this stack's. The learned potential is poor for open 4f shells, so it melted Y in place of Dy, and only the DFT relaxation tells the two apart. There Dy is trivalent, with its 4f electrons held in the core, so their levels are left out of the gap.", "check_against_measurements": "This method missed its check: for six elements, differences between mean shifts were 0.32 V off, where 0.25 was allowed and predicting no change gives 0.44. That supports a large change's direction, and not its size. The other quantities are unchecked. No measured shift was compared for Ca. Measured with Dy alone, in other stacks: about −0.25 V from a 1 nm cap, of which an unknown share reached the interface (Van Elshocht et al., Journal of Vacuum Science and Technology B 27, 209, 2009).", "limits": "There is no silicon channel, gate metal or fixed charge, and the layer was put at the interface by hand. The potentials have no explicit long-range electrostatics. PET-MAD's energies favour large dipoles more than r²SCAN's do, so it probably exaggerates differences between layers. The slab's free faces can set its gap. The melt's height is fixed by an assumed volume for each oxide, which the added thickness mostly repeats.", "note": "This is one small glass. Its step scatters from glass to glass by 0.6 to 1.2 V, depending on the layer, so only the mean of many is a prediction. A state's shares are as our DFT code divides it among the atoms, and another division would give other shares.", "caution": "Some of these results are doubtful; see the notes after them.", "zero_of_the_shifts": "The blank only adds HfO₂ to HfO₂, which should shift nothing, yet its vacuum step lies 0.26 ± 0.05 V from that of the stack with no layer, for an unknown cause. So the zero of these shifts is unsure by about that much, and those from the blank were mostly more negative than the measured ones.", "threshold_shift_of_all_cells_V": {"mean": -0.68, "standard_error": 0.082, "cells": 128, "mean_from_the_stack_with_no_layer": -0.415}, "r2SCAN": {"vacuum_step_hafnia_less_silica_eV": -1.737, "slab_gap_eV": 3.487, "highest_filled_state_shares": {"Si": 0.0, "O": 0.94, "Hf": 0.06, "Dy": 0.0, "Ca": 0.0}, "lowest_empty_state_shares": {"Si": 0.0, "O": 0.39, "Hf": 0.61, "Dy": 0.0, "Ca": 0.0}, "threshold_shift_V": 0.576, "largest_force_left_eV_per_angstrom": 0.073, "dopants": {"Ca": {"effective_coordination_number": 4.46, "oxygen_bond_angstrom": 2.348, "share_of_its_oxygens_on_Si": 0.95, "share_of_its_oxygens_on_Hf": 0.16}, "Dy": {"effective_coordination_number": 5.19, "oxygen_bond_angstrom": 2.244, "share_of_its_oxygens_on_Si": 0.52, "share_of_its_oxygens_on_Hf": 0.62}}, "Si_O_Si_bridges": 40, "oxygens_on_one_Si": 17, "O_O_bonds": 0}, "structure_from_the_learned_potentials": {"cell_angstrom": [10.5, 10.5, 29.0], "elements": "Si Si O O Si O Si O Si Si O O O O O O Si O O Si O O Si O O O O O Si O O O O Si O O Si Si O O Si O Si Si O O Si Si O O O O O O Si O O O O O O O Si O O Si O Si Si O O Si O O O O O O Hf O Hf O O O Hf O O O O O O O Hf O O Hf O O O Hf O Hf Hf Hf Hf O Hf O Hf Hf O Hf O O O O O Hf O O Hf Hf O O Hf Hf O O O O O O O O O Hf Hf O O O Hf O Hf Hf O O O Dy O Ca O O Ca O Dy Dy Ca Ca O Dy O O", "tags": "010100001110000111011110010011111110011000011100010101100011100111101110222111122111211111221222111121221221211221212112212121111211122211211112111111111111111111", "positions_angstrom": [[4.026, 0.804, 6.025], [4.635, 2.888, 13.911], [7.85, 9.579, 5.179], [6.846, 7.357, 10.484], [6.425, 9.243, 5.937], [7.815, 1.216, 8.393], [9.622, 6.257, 5.854], [5.628, 2.714, 8.672], [4.179, 8.076, 12.164], [1.051, 1.436, 11.81], [9.435, 7.115, 10.325], [0.784, 2.546, 5.334], [5.471, 4.987, 5.385], [0.204, 5.222, 5.154], [9.85, 6.064, 7.473], [5.248, 9.029, 12.784], [7.178, 2.521, 9.058], [1.792, 9.683, 9.103], [6.724, 6.075, 7.446], [6.041, 6.031, 10.95], [10.452, 4.273, 9.583], [5.38, 5.239, 9.677], [0.279, 4.134, 11.158], [9.876, 7.841, 5.507], [8.093, 5.905, 5.345], [3.622, 8.703, 10.743], [2.8, 4.302, 5.273], [1.184, 4.244, 7.347], [8.229, 8.128, 10.765], [7.573, 2.268, 10.649], [1.257, 6.43, 9.222], [2.306, 1.75, 9.424], [2.98, 1.839, 17.204], [5.975, 4.691, 8.243], [7.549, 4.012, 8.493], [3.598, 0.368, 7.558], [8.024, 10.09, 8.302], [0.499, 6.886, 10.597], [2.889, 7.608, 13.033], [4.524, 2.376, 5.869], [1.084, 0.961, 5.637], [5.212, 10.276, 5.553], [9.383, 9.387, 5.749], [8.618, 7.614, 13.848], [0.747, 5.623, 11.649], [2.003, 0.115, 11.638], [1.238, 4.073, 5.735], [2.177, 0.593, 8.347], [4.113, 4.438, 7.526], [2.941, 9.397, 15.099], [6.049, 7.687, 5.538], [4.754, 6.546, 11.818], [2.629, 0.649, 5.157], [8.227, 9.461, 9.816], [8.81, 2.023, 11.634], [6.734, 9.429, 7.539], [9.28, 9.691, 7.354], [1.032, 0.646, 7.225], [6.897, 5.056, 11.834], [1.447, 3.033, 11.54], [1.05, 8.286, 11.202], [10.432, 10.447, 5.056], [4.257, 4.004, 5.969], [8.409, 1.501, 13.101], [4.552, 1.303, 14.211], [2.173, 9.342, 10.592], [10.107, 1.214, 11.063], [0.467, 5.274, 8.367], [3.797, 8.345, 15.986], [9.055, 6.089, 13.652], [0.826, 1.317, 13.443], [6.55, 6.152, 5.852], [5.479, 9.902, 23.132], [7.945, 8.483, 21.79], [2.929, 10.026, 23.245], [7.263, 7.843, 14.691], [5.972, 3.59, 14.622], [0.153, 1.043, 21.212], [2.647, 3.803, 16.672], [10.452, 10.053, 23.288], [9.781, 1.479, 22.936], [7.88, 8.437, 17.536], [0.026, 8.356, 21.096], [10.129, 5.395, 18.257], [9.548, 4.816, 22.803], [10.406, 8.037, 17.942], [5.361, 5.253, 21.074], [0.142, 4.966, 21.123], [8.978, 2.779, 20.414], [1.215, 5.347, 16.136], [3.04, 6.683, 23.173], [7.969, 4.631, 21.619], [3.23, 1.315, 19.159], [0.544, 3.142, 23.082], [8.414, 6.508, 23.263], [6.7, 10.087, 21.562], [8.704, 3.124, 15.248], [2.071, 10.121, 19.625], [5.253, 9.063, 16.357], [9.688, 1.456, 14.816], [5.509, 1.427, 21.327], [3.682, 8.406, 19.316], [4.184, 8.365, 22.684], [1.874, 3.138, 21.556], [9.875, 4.348, 16.465], [2.697, 8.392, 21.27], [1.585, 10.089, 21.639], [9.449, 3.567, 11.956], [4.236, 1.179, 22.936], [10.101, 1.712, 19.218], [2.06, 6.988, 19.598], [9.606, 8.158, 22.84], [0.354, 6.568, 23.144], [5.22, 8.472, 20.931], [2.774, 4.93, 21.329], [4.53, 10.238, 18.834], [5.762, 1.869, 23.944], [4.694, 4.846, 19.066], [7.468, 9.868, 19.707], [8.631, 3.088, 23.644], [6.91, 6.457, 21.746], [1.328, 6.569, 17.837], [8.02, 0.998, 22.214], [9.18, 3.1, 17.932], [4.303, 5.066, 22.838], [8.678, 4.567, 19.511], [8.49, 8.428, 12.374], [4.936, 6.917, 18.629], [2.737, 5.023, 18.228], [3.46, 3.143, 23.007], [8.35, 0.159, 15.62], [4.076, 3.035, 19.649], [0.72, 2.805, 15.965], [5.532, 6.895, 23.12], [2.714, 1.274, 21.415], [1.667, 6.593, 21.575], [6.654, 3.556, 16.697], [9.606, 10.46, 18.359], [5.992, 4.422, 23.624], [1.413, 2.529, 19.488], [9.632, 9.351, 16.523], [8.13, 6.656, 19.94], [8.897, 8.455, 19.388], [6.821, 2.936, 22.705], [4.297, 6.885, 15.461], [0.493, 0.069, 15.708], [4.8, 4.255, 17.028], [2.512, 1.034, 15.201], [4.372, 3.474, 12.446], [6.276, 10.106, 14.253], [3.305, 3.484, 14.789], [6.465, 1.724, 17.104], [3.572, 5.592, 13.617], [7.89, 5.25, 16.251], [6.402, 6.989, 16.538], [6.484, 10.284, 17.791], [3.863, 3.182, 10.073], [1.247, 8.893, 13.626], [2.836, 8.084, 17.334], [7.831, 4.39, 13.548], [6.793, 4.414, 18.694], [9.849, 8.309, 14.716]]}, "structure_after_r2SCAN": {"cell_angstrom": [10.5, 10.5, 29.0], "elements": "Si Si O O Si O Si O Si Si O O O O O O Si O O Si O O Si O O O O O Si O O O O Si O O Si Si O O Si O Si Si O O Si Si O O O O O O Si O O O O O O O Si O O Si O Si Si O O Si O O O O O O Hf O Hf O O O Hf O O O O O O O Hf O O Hf O O O Hf O Hf Hf Hf Hf O Hf O Hf Hf O Hf O O O O O Hf O O Hf Hf O O Hf Hf O O O O O O O O O Hf Hf O O O Hf O Hf Hf O O O Dy O Ca O O Ca O Dy Dy Ca Ca O Dy O O", "tags": "010100001110000111011110010011111110011000011100010101100011100111101110222111122111211111221222111121221221211221212112212121111211122211211112111111111111111111", "positions_angstrom": [[4.026, 0.804, 6.025], [4.55, 3.141, 13.789], [7.85, 9.579, 5.179], [6.847, 7.464, 10.4], [6.425, 9.243, 5.937], [7.815, 1.216, 8.393], [9.622, 6.257, 5.854], [5.628, 2.714, 8.672], [4.241, 8.288, 12.084], [1.015, 1.51, 11.752], [9.44, 7.133, 10.306], [0.784, 2.546, 5.334], [5.471, 4.987, 5.385], [0.204, 5.222, 5.154], [9.85, 6.064, 7.473], [5.333, 9.233, 12.67], [7.175, 2.532, 9.031], [1.756, 9.689, 9.072], [6.724, 6.075, 7.446], [6.014, 6.159, 10.871], [10.429, 4.302, 9.583], [5.36, 5.314, 9.633], [0.278, 4.203, 11.152], [9.876, 7.841, 5.507], [8.093, 5.905, 5.345], [3.664, 8.884, 10.662], [2.8, 4.302, 5.273], [1.184, 4.244, 7.347], [8.251, 8.173, 10.731], [7.546, 2.346, 10.634], [1.275, 6.43, 9.204], [2.296, 1.728, 9.453], [2.818, 2.181, 17.088], [5.982, 4.71, 8.232], [7.544, 4.022, 8.471], [3.598, 0.368, 7.558], [8.024, 10.09, 8.302], [0.507, 6.92, 10.561], [2.935, 7.884, 12.959], [4.524, 2.376, 5.869], [1.084, 0.961, 5.637], [5.212, 10.276, 5.553], [9.383, 9.387, 5.749], [8.618, 7.787, 13.838], [0.764, 5.682, 11.64], [1.911, 0.146, 11.626], [1.238, 4.073, 5.735], [2.177, 0.593, 8.347], [4.113, 4.438, 7.526], [2.849, 9.684, 14.962], [6.049, 7.687, 5.538], [4.764, 6.729, 11.758], [2.629, 0.649, 5.157], [8.274, 9.514, 9.811], [8.778, 2.138, 11.618], [6.734, 9.429, 7.539], [9.28, 9.691, 7.354], [1.032, 0.646, 7.225], [6.908, 5.201, 11.733], [1.435, 3.097, 11.5], [1.078, 8.305, 11.154], [10.432, 10.447, 5.056], [4.257, 4.004, 5.969], [8.343, 1.673, 13.09], [4.491, 1.559, 14.099], [2.164, 9.395, 10.561], [10.055, 1.313, 11.036], [0.467, 5.274, 8.367], [3.708, 8.634, 15.843], [9.054, 6.238, 13.739], [0.765, 1.44, 13.388], [6.55, 6.152, 5.852], [5.304, 10.272, 22.981], [7.77, 8.853, 21.639], [2.754, 10.395, 23.094], [7.247, 8.091, 14.624], [5.861, 3.89, 14.497], [-0.012, 1.403, 21.066], [2.533, 4.134, 16.531], [10.277, 10.423, 23.137], [9.606, 1.849, 22.784], [7.753, 8.755, 17.432], [-0.137, 8.71, 20.956], [10.018, 5.723, 18.096], [9.372, 5.186, 22.652], [10.275, 8.351, 17.887], [5.197, 5.596, 20.933], [-0.056, 5.365, 20.956], [8.86, 3.155, 20.32], [1.111, 5.665, 15.986], [2.865, 7.053, 23.022], [7.794, 5.001, 21.468], [3.091, 1.664, 19.03], [0.369, 3.512, 22.931], [8.238, 6.878, 23.112], [6.525, 10.457, 21.411], [8.534, 3.356, 15.223], [1.914, 10.491, 19.478], [5.157, 9.357, 16.209], [9.624, 1.736, 14.802], [5.333, 1.796, 21.176], [3.528, 8.764, 19.17], [4.009, 8.735, 22.533], [1.698, 3.508, 21.405], [9.739, 4.692, 16.312], [2.521, 8.762, 21.118], [1.41, 10.458, 21.488], [9.435, 3.674, 11.951], [4.06, 1.549, 22.785], [9.94, 2.065, 19.092], [1.924, 7.328, 19.453], [9.431, 8.528, 22.689], [0.178, 6.938, 22.993], [5.048, 8.837, 20.788], [2.599, 5.3, 21.178], [4.384, 10.583, 18.671], [5.586, 2.239, 23.793], [4.566, 5.186, 18.916], [7.275, 10.224, 19.567], [8.456, 3.458, 23.493], [6.735, 6.827, 21.595], [1.209, 6.89, 17.695], [7.844, 1.368, 22.064], [9.049, 3.457, 17.827], [4.128, 5.436, 22.687], [8.559, 4.937, 19.386], [8.533, 8.501, 12.32], [4.798, 7.262, 18.517], [2.613, 5.364, 18.082], [3.285, 3.513, 22.856], [8.259, 0.441, 15.581], [3.901, 3.402, 19.525], [0.568, 3.12, 15.794], [5.357, 7.265, 22.969], [2.539, 1.644, 21.264], [1.492, 6.962, 21.424], [6.542, 3.868, 16.584], [9.452, 10.773, 18.304], [5.817, 4.791, 23.473], [1.247, 2.883, 19.346], [9.543, 9.635, 16.452], [7.982, 7.002, 19.81], [8.74, 8.828, 19.282], [6.646, 3.306, 22.554], [4.218, 7.165, 15.356], [0.411, 0.383, 15.733], [4.668, 4.571, 16.887], [2.428, 1.315, 15.1], [4.294, 3.701, 12.315], [6.284, 10.408, 14.117], [3.207, 3.722, 14.659], [6.325, 2.048, 16.981], [3.502, 5.832, 13.506], [7.775, 5.555, 16.146], [6.307, 7.295, 16.446], [6.349, 10.596, 17.632], [3.835, 3.249, 9.985], [1.204, 9.114, 13.511], [2.721, 8.399, 17.183], [7.779, 4.568, 13.47], [6.652, 4.754, 18.566], [9.83, 8.549, 14.677]]}, "notes_on_the_results": {"known_limit": "Where our DFT code holds a lanthanide's 4f shell in the core, it uses pslibrary's PAW files with an added f projector. That projector was set by agreement with VASP, so a repeat in VASP isn't wholly independent. "}, "run_times": ["melt and quench of 2 cells with the learned potential PET-MAD, 64 runs (162 atoms): 2,986 to 5,353 s each on 4 vCPUs (AMD EPYC, Intel Xeon).", "r²SCAN relaxation in our DFT code, 128 runs (162 atoms): 137 to 1,012 s each on 16 vCPUs (AMD EPYC, Intel Xeon).", "HSE06 single point in our DFT code, 4 runs (162 atoms): 480 to 729 s each on 16 vCPUs (AMD EPYC)."]}